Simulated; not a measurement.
{"formula": "C12H12AgN3O3S", "space_group": "P-1", "property": "Bader charges", "method": {"name": "r²SCAN+rVV10, with Bader's analysis of the density", "program": "our DFT code", "known_error": "In our tests on over 100 crystals, our DFT code's and VASP's mean charges of an element differed by 0.01 e in the median, and by about 0.3 e at most, in perchlorates, where our DFT code's match a calculation with all the electrons."}, "notes": ["Sites are numbered by element in the order of the structure's list, and are given only where an element's atoms differ by 0.05 e or more.", "A Bader charge is not an oxidation state: in a salt it's usually smaller, and in an alloy it also counts how the atoms share the space.", "Our own script averages the atoms' charges, and gives any maximum of the density on a bond between two like atoms of a non-metal or metalloid to those atoms.", "The remaining notes are on the crystal's structure and ground state.", "r²SCAN+rVV10 puts Cu's and Ag's filled d levels too high, so such a compound's gap is typically 0.6 to 1.1 eV too narrow, and can close."], "values": {"mean_charges_e": {"Ag": 0.58, "C": 0.15, "O": -0.58, "N": -0.59, "H": 0.09, "S": 0.02}, "charges_of_unlike_sites_e": {"C1": 0.53, "C2": -0.01, "C3": -0.02, "C4": 0.55, "C5": 0.54, "C6": -0.02, "C7": 0.54, "C8": -0.09, "C9": -0.04, "C10": -0.02, "C11": -0.02, "C12": -0.1, "O1": -0.56, "O2": -0.61, "O3": -0.58, "N1": -1.32, "N2": -1.31, "N3": 0.87, "H1": 0.07, "H2": 0.06, "H3": 0.11, "H4": 0.08, "H5": 0.09, "H6": 0.09, "H7": 0.12, "H8": 0.08, "H9": 0.07, "H10": 0.09, "H11": 0.1, "H12": 0.11}, "mean_basin_volumes_Å3": {"Ag": 21.6, "C": 9.9, "O": 15.9, "N": 11.2, "H": 6.0, "S": 23.1}}, "structure": {"cell": {"a": 7.502, "b": 7.843, "c": 12.008, "alpha": 88.41, "beta": 77.82, "gamma": 69.57}, "sites": [["Ag", "2i", 0.2225, 0.3275, 0.2208], ["C", "2i", 0.061, 0.7717, 0.9043], ["C", "2i", 0.0827, 0.7646, 0.1006], ["C", "2i", 0.0928, 0.267, 0.8747], ["C", "2i", 0.0884, 0.7844, 0.5848], ["C", "2i", 0.1436, 0.4785, 0.5752], ["C", "2i", 0.1611, 0.7827, 0.9869], ["C", "2i", 0.1838, 0.2754, 0.9624], ["C", "2i", 0.1847, 0.7749, 0.1932], ["C", "2i", 0.225, 0.7711, 0.4844], ["C", "2i", 0.2824, 0.4521, 0.475], ["C", "2i", 0.3232, 0.6015, 0.4267], ["C", "2i", 0.4696, 0.5806, 0.3176], ["O", "2i", 0.3597, 0.0881, 0.6305], ["O", "2i", 0.386, 0.0372, 0.2964], ["O", "2i", 0.3798, 0.8529, 0.7337], ["N", "2i", 0.0457, 0.6417, 0.6298], ["N", "2i", 0.1092, 0.256, 0.0716], ["N", "2i", 0.4489, 0.9682, 0.689], ["H", "2i", 0.0102, 0.9145, 0.6315], ["H", "2i", 0.0852, 0.7998, 0.2766], ["H", "2i", 0.1183, 0.788, 0.8157], ["H", "2i", 0.109, 0.3638, 0.6129], ["H", "2i", 0.1601, 0.2813, 0.7875], ["H", "2i", 0.2508, 0.8799, 0.1798], ["H", "2i", 0.2583, 0.8898, 0.4527], ["H", "2i", 0.2969, 0.8081, 0.9616], ["H", "2i", 0.3206, 0.3, 0.9452], ["H", "2i", 0.3581, 0.3161, 0.4361], ["H", "2i", 0.4065, 0.5458, 0.6864], ["H", "2i", 0.5185, 0.6968, 0.3073], ["S", "2i", 0.3808, 0.555, 0.1906]], "relaxed_in": "r²SCAN+rVV10", "starting_structure": "a measured one from the Crystallography Open Database"}, "ground_state": {"method": "r²SCAN+rVV10", "program": "our DFT code", "energy_above_hull_meV_per_atom": 352, "magnetic_order": "none"}, "notes_on_the_results": {"notes": ["The basins leave out 2% of the cell, where the density is under 0.001 electrons per bohr³.", "The remaining notes are on the crystal's structure and ground state.", "Its volume ends 7% smaller than in the measured structure from which it began. The calculation leaves out thermal and zero-point expansion."]}, "run_times": {"this_property": ["Our DFT code, r²SCAN+rVV10 single point with Bader charges (64 atoms, 75 k-points): 51 s on 16 vCPUs (AMD EPYC)."]}}